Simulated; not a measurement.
{"material": "amorphous Si₅₀La₃₁Zr₁₉ oxynitride with 39% N", "family": "silicate glasses and oxynitrides", "design": {"base": "Si", "second": "Zr", "second_percent": 19, "third": "La", "third_percent": 31, "fourth": null, "fourth_percent": 0, "nitrogen": 39}, "nominal_atomic_percent": {"La": 12.19, "N": 23.67, "O": 37.02, "Si": 19.65, "Zr": 7.47}, "method": "One cell of this glass, which learned potentials quenched from the melt and DFT then relaxed. One cell's values scatter about the glass's. Springs kept the hot anions from pairing. So fast a quench leaves more disorder than a real glass has, and the composition may really crystallise or unmix. VASP then calculated the cells in r²SCAN+rVV10 at one k-point, without spin. A learned potential proposes how the ions follow a strain or a field, and directions in which it slides are pinned. That can leave one cell's modulus a fifth too high. The moduli are Voigt's averages, an upper bound. Neighbours are counted within 1.32 times the cation's usual distance to its three nearest anions, and their means are over the cations. The mean bond length averages each kind of bond's median. The formation energy is from the elements' crystals and molecules, with no correction. The electrons' responses are plain r²SCAN's. The spectrum is of independent electrons on a finer mesh, with the empty bands raised by HSE06's shift. Tauc's line is fitted where α is 30,000 to 200,000 per cm, and no gap is given where it ends well below the cells' lowest transitions. The index is at 633 nm, from ε∞ in a finite field, with that spectrum's dispersion.", "check_against_measurements": {"summary": "Against measurements on dense films and bulk glasses of oxides and oxynitrides, this method's mean error, and its root-mean-square error in a change, were: density 1% low and 5% (45 cases); Young's modulus 18% low and 21% (29 cases); index 1% high and 3% (34 cases); dielectric constant κ 3% low and 37% (76 cases); Tauc gap 13% low and 23% (31 cases, and 1 with no value). Over amorphous materials of all sorts, they were 1% high and 2% for 50 bond lengths, and 1% high and 13% for 53 coordination numbers. No formation energy or thermal conductivity was compared.", "properties": {"density": {"bar": "met", "least_change_taken_as_resolved": "12%"}, "Young's modulus": {"bar": "missed, with an error in a change of 21% (23% among films), against a bar of 11% and 64% for predicting no change", "least_change_taken_as_resolved": "26%"}, "refractive index": {"bar": "missed, with an error in a change of 4.1% among films, against a bar of 3.5% and 19% for predicting no change", "least_change_taken_as_resolved": "7%"}, "dielectric constant κ": {"bar": "missed, with an error in a change of 37% (45% among films), against a bar of 15% and 90% for predicting no change", "least_change_taken_as_resolved": "57%"}, "Tauc gap": {"bar": "missed, with an error in a change of 23%, against a bar of 9% and 39% for predicting no change", "least_change_taken_as_resolved": "26%"}, "mean bond length": {"bar": "missed, with an error in a change of 2.7% among films, against a bar of 2% and 22% for predicting no change", "least_change_taken_as_resolved": "4%"}, "mean coordination number": {"bar": "missed, with an error in a change of 13% (15% among films), against a bar of 10% and 69% for predicting no change", "least_change_taken_as_resolved": "17%"}}}, "known_limit": "In the comparison with measurements, five of nine films with much La or Zr had a calculated κ of 1.6 to 1.8 times the measured one, though two of LaLuO₃ had a third too little. So a rise in κ that comes from adding either may not be real.", "atoms_in_the_cell": {"La": 12, "N": 24, "O": 38, "Si": 20, "Zr": 8}, "density_g_per_cm3": 4.664, "youngs_modulus_gpa": 89.173, "mean_coordination": 5.15, "mean_bond_length_angstrom": 2.126, "formation_energy_ev_per_atom": -2.568, "bulk_modulus_gpa": 80.862, "shear_modulus_gpa": 33.875, "failures": [], "structure_from_the_learned_potential": {"cubic_cell_side_angstrom": 11.154, "positions_angstrom": {"La": [[9.225, 1.111, 3.538], [0.692, 3.522, 5.772], [4.07, 5.228, 5.927], [1.024, 6.009, 2.773], [8.35, 5.932, 5.124], [5.597, 10.788, 9.32], [0.217, 4.24, 10.528], [6.66, 3.558, 1.535], [2.123, 7.163, 9.599], [4.242, 6.498, 1.419], [7.163, 3.388, 8.366], [6.582, 6.99, 9.99]], "N": [[3.359, 1.489, 2.876], [5.917, 8.024, 1.014], [7.879, 1.688, 1.834], [5.481, 1.228, 0.68], [10.475, 2.2, 9.578], [10.701, 1.013, 1.393], [7.451, 1.435, 5.511], [6.868, 10.233, 2.064], [5.769, 1.359, 7.751], [2.767, 4.336, 10.264], [5.947, 7.374, 5.737], [6.323, 10.091, 6.278], [10.494, 9.528, 7.028], [4.522, 0.66, 5.408], [1.619, 5.693, 5.057], [3.95, 10.262, 1.402], [10.344, 6.767, 6.644], [0.415, 8.731, 4.363], [11.018, 3.033, 3.528], [9.936, 9.318, 2.056], [10.36, 9.993, 10.685], [7.841, 0.348, 10.777], [8.213, 3.659, 3.791], [5.047, 8.693, 3.467]], "O": [[3.15, 8.069, 5.783], [3.298, 5.844, 8.077], [1.677, 3.8, 1.473], [2.426, 7.923, 1.996], [6.837, 6.573, 3.177], [0.8, 11.136, 8.621], [8.577, 6.772, 0.749], [3.559, 11.12, 8.428], [1.441, 2.207, 7.614], [8.547, 5.443, 8.424], [10.224, 1.186, 7.004], [9.323, 10.249, 4.686], [4.101, 7.165, 10.423], [0.211, 5.154, 8.472], [9.989, 7.711, 9.07], [5.952, 8.44, 8.337], [8.831, 7.908, 3.886], [3.99, 3.442, 7.871], [6.631, 4.156, 5.949], [2.658, 9.98, 3.751], [2.874, 1.797, 0.446], [1.587, 8.568, 7.872], [7.724, 3.318, 10.599], [0.612, 0.441, 3.968], [0.441, 6.613, 0.243], [5.58, 2.775, 3.98], [1.698, 10.526, 6.13], [9.751, 4.218, 6.51], [5.477, 4.851, 9.389], [8.388, 10.502, 8.54], [1.298, 10.264, 1.45], [9.657, 3.818, 1.314], [4.448, 6.068, 3.838], [10.042, 5.55, 3.337], [8.209, 8.26, 6.979], [3.179, 2.892, 5.255], [4.342, 4.059, 1.288], [8.049, 8.845, 10.58]], "Si": [[5.613, 7.197, 4.079], [9.766, 8.094, 7.508], [6.585, 8.509, 6.841], [7.024, 2.992, 4.853], [10.829, 10.491, 1.089], [9.977, 9.034, 3.774], [1.239, 10.249, 4.568], [5.401, 9.4, 1.908], [8.754, 10.253, 10.121], [4.138, 1.945, 4.288], [9.704, 3.994, 2.951], [3.041, 3.475, 0.538], [0.886, 9.986, 7.515], [4.005, 0.905, 1.384], [9.985, 5.383, 7.645], [6.085, 0.642, 6.233], [0.123, 1.454, 8.306], [3.891, 4.608, 9.011], [6.956, 0.484, 1.114], [2.573, 9.525, 2.116]], "Zr": [[10.037, 7.882, 11.051], [4.343, 9.52, 5.216], [1.157, 1.853, 2.413], [7.807, 8.164, 1.993], [9.153, 1.968, 0.057], [1.195, 7.431, 5.92], [3.558, 1.52, 7.302], [8.918, 10.86, 6.648]]}}, "structure_relaxed_by_dft": {"cubic_cell_side_angstrom": 11.159, "positions_angstrom": {"La": [[9.228, 1.127, 3.526], [0.67, 3.507, 5.809], [4.049, 5.216, 5.902], [1.029, 5.985, 2.785], [8.343, 5.947, 5.134], [5.615, 10.79, 9.323], [0.217, 4.25, 10.538], [6.694, 3.585, 1.541], [2.126, 7.157, 9.585], [4.215, 6.469, 1.395], [7.14, 3.402, 8.363], [6.582, 6.993, 9.99]], "N": [[3.365, 1.492, 2.871], [5.904, 7.99, 1.009], [7.867, 1.688, 1.831], [5.472, 1.213, 0.65], [10.488, 2.213, 9.594], [10.708, 1.026, 1.403], [7.462, 1.441, 5.511], [6.865, 10.219, 2.006], [5.791, 1.347, 7.746], [2.771, 4.342, 10.27], [5.946, 7.37, 5.728], [6.352, 10.091, 6.261], [10.488, 9.543, 7.033], [4.534, 0.649, 5.405], [1.619, 5.684, 5.098], [3.943, 10.256, 1.408], [10.346, 6.765, 6.649], [0.412, 8.744, 4.367], [11.038, 3.048, 3.545], [9.927, 9.35, 2.069], [10.362, 10.008, 10.694], [7.847, 0.361, 10.761], [8.215, 3.656, 3.786], [5.061, 8.706, 3.464]], "O": [[3.149, 8.1, 5.794], [3.324, 5.839, 8.073], [1.698, 3.827, 1.483], [2.425, 7.913, 2.001], [6.836, 6.573, 3.174], [0.798, 11.134, 8.642], [8.585, 6.778, 0.75], [3.567, 11.142, 8.454], [1.461, 2.199, 7.64], [8.534, 5.454, 8.423], [10.237, 1.202, 7.028], [9.328, 10.278, 4.693], [4.109, 7.169, 10.409], [0.205, 5.145, 8.479], [9.976, 7.725, 9.073], [5.976, 8.444, 8.334], [8.833, 7.926, 3.899], [4.043, 3.435, 7.895], [6.631, 4.164, 5.951], [2.662, 9.978, 3.756], [2.859, 1.797, 0.453], [1.567, 8.567, 7.882], [7.749, 3.337, 10.598], [0.621, 0.454, 3.983], [0.442, 6.62, 0.231], [5.58, 2.776, 3.988], [1.695, 10.539, 6.144], [9.735, 4.217, 6.515], [5.486, 4.862, 9.441], [8.386, 10.483, 8.538], [1.291, 10.269, 1.465], [9.665, 3.814, 1.331], [4.436, 6.07, 3.818], [10.037, 5.57, 3.345], [8.21, 8.233, 6.957], [3.178, 2.874, 5.269], [4.367, 4.036, 1.282], [8.051, 8.856, 10.618]], "Si": [[5.607, 7.197, 4.071], [9.768, 8.101, 7.502], [6.591, 8.507, 6.826], [7.033, 2.995, 4.853], [10.831, 10.506, 1.092], [9.98, 9.054, 3.781], [1.241, 10.256, 4.578], [5.395, 9.386, 1.89], [8.756, 10.257, 10.127], [4.14, 1.935, 4.29], [9.714, 4.005, 2.972], [3.048, 3.473, 0.535], [0.873, 9.991, 7.524], [4.004, 0.895, 1.377], [9.981, 5.386, 7.649], [6.099, 0.633, 6.221], [0.137, 1.452, 8.332], [3.905, 4.611, 9.027], [6.952, 0.485, 1.092], [2.568, 9.521, 2.12]], "Zr": [[10.036, 7.886, 11.047], [4.348, 9.53, 5.205], [1.161, 1.854, 2.423], [7.813, 8.16, 1.993], [9.164, 1.972, 0.047], [1.187, 7.44, 5.924], [3.584, 1.525, 7.307], [8.919, 10.892, 6.652]]}}, "run_times": ["melt and quench on the learned potential PET-MAD-S 1.6 (with VASP's single points, to correct its pressure), 6 runs (99 to 102 atoms): 6,802 to 8,093 s each on 4 vCPUs (AMD EPYC).", "r²SCAN+rVV10 relaxation in VASP, 6 runs (99 to 102 atoms): 536 to 2,430 s each on 16 vCPUs (AMD EPYC, Intel Xeon).", "r²SCAN response to a field in VASP, 4 runs (99 to 102 atoms): 3,069 to 4,189 s each on 16 vCPUs (AMD EPYC).", "r²SCAN+rVV10 force constants in VASP, 4 runs (99 to 102 atoms): 685 to 1,166 s each on 16 vCPUs (AMD EPYC).", "r²SCAN+rVV10 elastic constants in VASP, 6 runs (99 to 102 atoms): 1,191 to 1,604 s each on 16 vCPUs (AMD EPYC).", "HSE06 levels in VASP, 4 runs (99 to 102 atoms): 311 to 809 s each on 16 vCPUs (AMD EPYC).", "r²SCAN optical spectrum in VASP, 4 runs (99 to 102 atoms): 1,059 to 1,163 s each on 16 vCPUs (AMD EPYC)."]}